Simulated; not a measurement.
{"property": "binding of a point defect to a dislocation", "host": "Si", "host_structure": "diamond-cubic", "dislocation": "Frank partial of interstitial type", "burgers_vector": "1/3⟨111⟩, 3.14 Å long", "line": "⟨110⟩", "fault_plane": "{111}", "form": "5/7 ring, with every atom fourfold (rings as seen along the line)", "defect": "interstitial N", "series": ["Interstitials at the Frank partial of interstitial type in Si, by defect", "Interstitial N at the dislocations of Si, by dislocation", "Interstitial N at the Frank partial of interstitial type in diamond-cubic elements, by host"], "definition": "The defect's energy in the perfect crystal less that at its best place found at the core, each over the same cell without it, so that a positive value means attraction. The defect is defined by the atoms added and removed, and may take any shape. The main value has the Fermi level at the middle of each method's own gap, and on each side the charge that HSE06 makes stable there, among those found. The cores' own bands keep their filling.", "cell": "A periodic cell of 624 atoms, 15.4 Å long along the line, has two straight dislocations of opposite sign, joined by a ribbon of extrinsic stacking fault. Each lies 19 Å from the nearest other, and the cell was strained to cancel its mean stress, except along the line. One dislocation takes the defect.", "method": "Plane-wave PAW DFT in our DFT code, at 0 K, with no vibrations or spin–orbit coupling. Every run has a cutoff of 330 eV (the middle of its fade, and below the program's default for many elements) and Gaussian smearing of 0.01 eV. r²SCAN relaxed the structures, at its own lattice. The values in HSE06 and a dielectric-dependent r²SCAN hybrid (8.5% exact exchange, which is 1/ε∞ in r²SCAN) are single points on those. Each supercell's energy follows our DFT code's search for lower electronic states, magnetic ones included. The reference is a perfect supercell of 576 atoms with the same length along the line. Forces are under 0.02 eV/Å, at the k-point (¼, ¼, ¼). Charged cells have Kumagai and Oba's correction, with r²SCAN's static permittivity (a mean of 11.7), and the two cells are aligned by the potential at the atoms farthest from the cores. A charge counts only where our own test finds its carriers bound to the defect, and not spread through the cell or along a core. A carrier that only a hybrid's own relaxation would trap is missed.", "search": "At the core the learned potential PET-MAD made 96 relaxations, from unlike hollows and other places and from random leaps. At each charge of the main search another learned potential relaxed 76 starts. In 152 more in all, the interstitial had changed places with a near atom. DFT relaxed 13 structures: the lowest of those, and at other charges its own lowest. The perfect crystal was searched likewise, with 10 in DFT.", "known_errors": "This kind of calculation missed its small check against measurements. In Si, r²SCAN binds neutral O 44% and neutral B 90% more strongly than measured, and neutral Au 53% more weakly, though measurements average over sites. A weaker check of sites, mostly against images of nitride alloys, passed with 9 of 10: in eight cases in GaN, AlN and diamond (four from one experiment) r²SCAN puts the solute on the observed side of the core, as its size alone would, and in GaN it picks the dislocation that gathers more Al, but not the one that gathers more Mg. Binding energies in other hosts, and the charge levels, are unchecked. In 15 repeats, a cell with 1.8 times the atoms changed r²SCAN's binding by 0.025 eV (3%) on average, and by up to 0.08 eV (20%) for a charged dopant in GaAs. In 5, a longer line changed it by 0.016 eV (1%) on average. In 29 random cases, two searches from different seeds, one twice as wide and neither with exchanges of atoms, gave main values within 0.05 eV in 25. For a vacancy and an interstitial in SiC they differed by 0.6 and 0.7 eV (19 and 66%). In 6 cases the energy at some charge differed by over 0.1 eV, so the other charges and the levels are less sure. On 67 bindings in 14 semiconductors, r²SCAN in VASP differed by 0.024 eV (2%) on average, and at most by 0.18 eV (43%), for Cu in InP. That leaves out five in which VASP ended in another spin state, and those in which it gave no value. In 58 tests of r²SCAN, PBEsol and RPBE on small cells, these settings gave forces within 0.5% of those at 600 eV with the default cores.", "charge": {"at_the_core": 0, "in_the_perfect_crystal": 0}, "binding_energy_eV": {"r²SCAN": 2.34, "HSE06": 2.36, "dielectric-dependent r²SCAN hybrid": 2.38}, "agreement": "All find attraction. They span 0.04 eV, or 2% of their mean size.", "by_charge": {"+1": {"r²SCAN at the core": "3 Si at 1.74–1.76 Å, 0.0 μB", "r²SCAN in the perfect crystal": "3 Si at 1.69–1.78 Å, 0.0 μB", "binding_eV": {"r²SCAN": 2.34, "HSE06": 2.32}}, "0": {"r²SCAN at the core": "3 Si at 1.75–1.76 Å, 1.0 μB", "r²SCAN in the perfect crystal": "3 Si at 1.72–1.77 Å, 1.0 μB", "binding_eV": {"r²SCAN": 2.34, "HSE06": 2.36}}, "−1": {"r²SCAN at the core": "3 Si at 1.74–1.76 Å, 0.0 μB", "r²SCAN in the perfect crystal": "2 Si at 1.64 Å, 0.0 μB", "binding_eV": {"r²SCAN": 2.15, "HSE06": 2.22}}, "−3": {"r²SCAN at the core": "leaves electrons in a band", "r²SCAN in the perfect crystal": "leaves electrons in a band"}}, "charge_levels": {"about": "Transitions between the charges that count, in eV above the perfect crystal's valence edge, so with no shallow, hydrogen-like ones. HSE06 has only the charges that r²SCAN makes stable in or near its gap, at the core or in the crystal. The core's are given only within the window in which the clean core stays neutral, as judged by the clean array's bands and by opening a bond to trap two carriers.", "r²SCAN": {"crystal's_gap": 0.77, "in_the_perfect_crystal": {"+1/0": 0.24, "0/−1": 0.57}, "window": [0.16, 0.42], "at_the_core": {"+1/0": 0.24}, "binding_eV_with_the_Fermi_level_at_the_window's_ends": [2.34, 2.34]}, "HSE06": {"crystal's_gap": 1.15, "in_the_perfect_crystal": {"+1/0": 0.52, "0/−1": 0.87}, "window": [0.19, 0.8], "at_the_core": {"+1/0": 0.47}, "binding_eV_with_the_Fermi_level_at_the_window's_ends": [2.32, 2.36]}}, "by_place": {"about": "r²SCAN's binding at each unlike place that it relaxed, with the charge −1 there and in the perfect crystal. It leaves out 2 where the defect didn't hold that charge or the other dislocation changed, which may be lower.", "columns": ["x from the core's middle (Å)", "y", "the clean site's volume (% over the crystal's)", "nearest atoms", "binding (eV)"], "rows": [[-0.5, -0.2, -0.3, "3 Si at 1.74–1.76 Å", 2.15], [-0.4, -0.2, 0.8, "3 Si at 1.76–1.79 Å", 1.96]]}, "structures_in_r²SCAN": {"about": "Of the main states. Atoms are given in Å from the guest, with z along the line, and at the core y normal to {111}. The crystal's nearest neighbours are 2.36 Å apart. An interstitial's clean site is the six nearest atoms of the clean cell. A Löwdin charge depends on its basis, and suits only a comparison of the two places.", "clean_core": {"period_ang": 3.85, "in_7.70_ang_of_line": {"rings_of_3_4_5_or_7_atoms": {"5": 4, "7": 6}, "atoms_without_their_four_usual_neighbours": {}}, "shortest_and_longest_bonds_ang": {"Si–Si": [2.26, 2.54]}, "least_and_greatest_bond_angle_deg": [86, 133]}, "at_the_core": {"ang_from_the_core's_middle": 1.6, "side": "away from the extra half-plane (stretched)", "clean_site's_Voronoi_volume_percent_over_the_crystal's": 4.0, "electron's_potential_energy_at_the_clean_site_over_the_far_atoms'_eV": -0.27, "nearest_atoms": "3 Si at 1.75–1.76 Å", "host_atoms_that_moved_over_0.3_bonds": 1, "Lowdin_charge_e": -0.93, "moment_added_to_the_cell_muB": 1.0, "guest's_Hirshfeld_moment_muB": 0.01, "atoms": ["N 0.00 0.00 0.00", "Si -0.19 -0.64 -1.61", "Si -1.20 0.63 1.10", "Si 1.67 0.43 0.37", "Si 2.27 1.63 -1.52", "Si -0.37 -0.44 3.13", "Si -0.28 -3.04 -1.29", "Si -1.31 3.12 0.81", "Si -1.63 0.53 -3.05", "Si 3.27 -1.35 0.50", "Si 1.49 0.12 -3.28", "Si 2.23 1.63 2.32", "Si -3.51 -0.24 0.82", "Si -0.31 -2.89 2.73", "Si 0.70 -3.90 0.73"]}, "in_the_perfect_crystal": {"nearest_atoms": "3 Si at 1.72–1.77 Å", "host_atoms_that_moved_over_0.3_bonds": 1, "Lowdin_charge_e": -0.94, "moment_added_to_the_cell_muB": 1.0, "guest's_Hirshfeld_moment_muB": 0.04, "relaxation_volume_from_the_cell's_pressure_ang3": 4.6, "atoms": ["N 0.00 0.00 0.00", "Si -0.79 -0.72 -1.36", "Si 0.70 -1.07 1.21", "Si -0.25 1.71 -0.41", "Si -0.44 -0.56 3.18", "Si 2.98 -0.56 1.23", "Si 1.88 2.60 -0.68", "Si -1.55 2.59 1.30", "Si 0.71 -1.53 -2.88", "Si -2.86 -1.52 -0.82", "Si -1.44 2.31 -2.47", "Si 2.98 1.79 1.24", "Si -0.43 1.79 3.21", "Si 0.62 -3.53 1.07", "Si 2.88 -0.61 -2.65", "Si -3.76 -0.61 1.17"]}}, "run_times": ["r²SCAN relaxation of the host alone in the dipole's cell, with a search for lower electronic states, in our DFT code (624 atoms): 403 s on 32 vCPUs (AMD EPYC).", "a search of a defect's sites and shapes, with the learned potential PET-MAD, 2 runs (576 to 624 atoms): 247 to 711 s each on 16 vCPUs (AMD EPYC, Intel Xeon).", "r²SCAN relaxation of the defect in the dipole's cell, with a search for lower electronic states, in our DFT code, 13 runs (625 atoms): 414 to 3,189 s each on 32 vCPUs (AMD EPYC).", "relaxations with a learned potential, and not DFT, 16 runs (577 to 625 atoms): 8 to 35 s each on one shared H100.", "r²SCAN relaxation of the host after the guest has left, in the dipole's cell, with a search for lower electronic states, in our DFT code, 3 runs (624 atoms): 507 to 587 s each on 32 vCPUs (AMD EPYC).", "HSE06 single point of the defect in the dipole's cell, with a search for lower electronic states, in our DFT code, 3 runs (625 atoms): 51 to 55 s each on one H200.", "HSE06 single point of the host alone in the dipole's cell, with a search for lower electronic states, in our DFT code (624 atoms): 51 s on one H200.", "r²SCAN relaxation of carriers that the clean core traps, in the dipole's cell, with a search for lower electronic states, in our DFT code, 2 runs (624 atoms): 420 to 443 s each on 32 vCPUs (AMD EPYC).", "dielectric-dependent r²SCAN hybrid single point of the defect in the dipole's cell, with a search for lower electronic states, in our DFT code (625 atoms): 76 s on one H200.", "dielectric-dependent r²SCAN hybrid single point of the host alone in the dipole's cell, with a search for lower electronic states, in our DFT code (624 atoms): 70 s on one H100.", "r²SCAN relaxation of the host alone in the perfect supercell, with a search for lower electronic states, in our DFT code (576 atoms): 321 s on 32 vCPUs (AMD EPYC).", "r²SCAN relaxation of the defect in the perfect supercell, with a search for lower electronic states, in our DFT code, 8 runs (577 atoms): 359 to 2,546 s each on 32 vCPUs (AMD EPYC).", "r²SCAN relaxation of the defect in the perfect supercell, with a search for lower electronic states, in our DFT code, 2 runs (577 atoms): 36 to 65 s each on one H100.", "HSE06 single point of the defect in the perfect supercell, with a search for lower electronic states, in our DFT code (577 atoms): 42 s on one H200.", "HSE06 single point of the host alone in the perfect supercell, with a search for lower electronic states, in our DFT code (576 atoms): 47 s on one H100.", "HSE06 single point of the defect in the perfect supercell, with a search for lower electronic states, in our DFT code, 2 runs (577 atoms): 51 to 54 s each on one H100.", "dielectric-dependent r²SCAN hybrid single point of the defect in the perfect supercell, with a search for lower electronic states, in our DFT code (577 atoms): 63 s on one H200.", "dielectric-dependent r²SCAN hybrid single point of the host alone in the perfect supercell, with a search for lower electronic states, in our DFT code (576 atoms): 56 s on one H200."]}